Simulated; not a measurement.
{"formula": "Sr2AgN", "space_group": "Cmcm", "property": "plasma frequency and Fermi velocity", "method": {"name": "r²SCAN", "program": "The DFT code and BoltzTraP2 26.3.1", "known_error": "In our tests on 28 metals, its plasma frequencies missed the measured ones by 13% in the median and were mostly too high, most of all in the magnets Fe and FeSn, at 1.7 and 2.6 times the measured."}, "caution": "Some of these results are doubtful; see the notes after them.", "values": {"plasma_frequency_eV": null, "rms_fermi_velocity_1e5_m_per_s": null, "resistivity_times_mean_free_path_1e-16_ohm_m2": null}, "structure": {"cell": {"a": 3.781, "b": 19.47, "c": 5.261}, "sites": [["Sr", "4c", 0, 0.1046, 0.25], ["Sr", "4c", 0, 0.2848, 0.25], ["Ag", "4c", 0, 0.4653, 0.25], ["N", "4c", 0, 0.6932, 0.25]], "relaxed_in": "r²SCAN", "starting_structure": "a calculated one from the Open Quantum Materials Database"}, "ground_state": {"method": "r²SCAN", "program": "dft", "energy_above_hull_meV_per_atom": 10, "magnetic_order": "none"}, "notes_on_the_results": {"notes": ["The sums over the Fermi surface are at 300 K, without spin–orbit coupling. The plasma frequency is Drude's, unscreened. All electrons are taken to have one mean free path λ, which isn't calculated. Correlations that make electrons heavier are left out. The figures below failed a check, so they are only a guide, and aren't given as values.", "The plasma frequency is 1.77 eV along a, 1.47 along c and 0.42 along b, with a root mean square of 1.35. The root-mean-square velocity is 4.25 × 10⁵ m/s. On their own k-mesh, these sums have 0.094 states per eV and atom at the Fermi level.", "The resistivity times λ is 76.6 × 10⁻¹⁶ Ω m² along a, 109 along c and 737 along b, with a harmonic mean of 127.", "These figures aren't settled: between the two densest k-meshes that were used, the lowest, the middle and the highest plasma frequency differ by 0.02, 0.09 and 0.11 eV, and their root mean square by 6%.", "These figures fail our check of the slopes at some points, where the interpolated ones are about 7% too shallow.", "The remaining notes are on the crystal's structure and ground state.", "The ground state's bands, in r²SCAN, touch or overlap only slightly, and that functional can close a real gap."]}, "run_times": {"this_property": ["r²SCAN single point with band energies (8 atoms, 288 k-points, bands at 79 k-points): 18 s on 4 vCPUs (AMD EPYC).", "r²SCAN single point with band energies, 15 runs (8 atoms, 288 k-points): from 11 s (bands at 320 k-points) to 43 s (bands at 1,735 k-points) on 16 vCPUs (AMD EPYC), summing to 6.0 min.", "BoltzTraP2, band interpolation and Boltzmann transport, 4 runs (8 atoms, 2 bands): from 2 s (79 irreducible k-points) to 8 s (1,269 irreducible k-points) on 4 vCPUs (Intel Xeon), summing to 17 s.", "BoltzTraP2, band interpolation and Boltzmann transport, 2 runs (8 atoms, 2 bands): 37 s (3,471 irreducible k-points) and 4.8 min (9,594 irreducible k-points) on 32 vCPUs (Intel Xeon).", "Together these used 4.5 vCPU-hours."]}}